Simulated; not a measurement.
{"formula": "Ba3CaBi6Se13", "space_group": "P2_1/m", "property": "Bader charges", "method": {"name": "r²SCAN+rVV10, with Bader's analysis of the density", "program": "our DFT code", "known_error": "In our tests on over 100 crystals, our DFT code's and VASP's mean charges of an element differed by 0.01 e in the median, and by about 0.3 e at most, in perchlorates, where our DFT code's match a calculation with all the electrons."}, "notes": ["Sites are numbered by element in the order of the structure's list, and are given only where an element's atoms differ by 0.05 e or more.", "A Bader charge is not an oxidation state: in a salt it's usually smaller, and in an alloy it also counts how the atoms share the space.", "Our own script averages the atoms' charges, and gives any maximum of the density on a bond between two like atoms of a non-metal or metalloid to those atoms.", "The values leave out spin–orbit coupling.", "The remaining notes are on the crystal's structure and ground state.", "The ground state's band edges weren't searched for again with spin–orbit coupling, so its gap with that may be too wide. The ground state's two gaps alone don't show whether spin–orbit coupling has inverted the bands.", "Without spin–orbit coupling, the gap in r²SCAN+rVV10 of a compound of Pb, Bi or Po can be far wider than the real one, as it is in PbTe and Bi₂Te₃.", "With spin–orbit coupling a gap in r²SCAN+rVV10 is usually too narrow, unless the bands are inverted, so it needn't be nearer the real one than the gap without."], "values": {"mean_charges_e": {"Ba": 1.46, "Ca": 1.5, "Bi": 1.13, "Se": -0.98}, "charges_of_unlike_sites_e": {"Bi1": 1.09, "Bi2": 1.21, "Bi3": 1.13, "Bi4": 1.11, "Bi5": 1.15, "Bi6": 1.12, "Se1": -0.96, "Se2": -1.11, "Se3": -0.85, "Se4": -0.92, "Se5": -1.14, "Se6": -0.98, "Se7": -0.92, "Se8": -1.13, "Se9": -0.94, "Se10": -0.93, "Se11": -1.08, "Se12": -0.85, "Se13": -0.87}, "mean_basin_volumes_Å3": {"Ba": 26.9, "Ca": 14.1, "Bi": 24.4, "Se": 34.1}}, "structure": {"cell": {"a": 17.291, "b": 4.262, "c": 18.565, "beta": 90.62}, "sites": [["Ba", "2e", 0.0179, 0.25, 0.3436], ["Ba", "2e", 0.2368, 0.25, 0.1769], ["Ba", "2e", 0.7499, 0.25, 0.2663], ["Ca", "2e", 0.4873, 0.25, 0.2493], ["Bi", "2e", 0.1738, 0.25, 0.5243], ["Bi", "2e", 0.3988, 0.25, 0.9767], ["Bi", "2e", 0.4196, 0.25, 0.5784], ["Bi", "2e", 0.6697, 0.25, 0.6198], ["Bi", "2e", 0.8106, 0.25, 0.0442], ["Bi", "2e", 0.99, 0.25, 0.8831], ["Se", "2e", 0.1059, 0.25, 0.0348], ["Se", "2e", 0.1265, 0.25, 0.6645], ["Se", "2e", 0.225, 0.25, 0.3613], ["Se", "2e", 0.267, 0.25, 0.8752], ["Se", "2e", 0.3974, 0.25, 0.7237], ["Se", "2e", 0.4609, 0.25, 0.4085], ["Se", "2e", 0.517, 0.25, 0.0932], ["Se", "2e", 0.6301, 0.25, 0.7617], ["Se", "2e", 0.6879, 0.25, 0.944], ["Se", "2e", 0.6953, 0.25, 0.4444], ["Se", "2e", 0.8939, 0.25, 0.7671], ["Se", "2e", 0.9213, 0.25, 0.1739], ["Se", "2e", 0.9258, 0.25, 0.5142]], "relaxed_in": "r²SCAN+rVV10", "starting_structure": "a guess, made by putting other elements into another crystal's structure, and relaxing or resizing it with learned potentials"}, "ground_state": {"method": "r²SCAN+rVV10", "program": "our DFT code", "energy_above_hull_meV_per_atom": 0, "magnetic_order": "none"}, "run_times": {"this_property": ["Our DFT code, r²SCAN+rVV10 single point with Bader charges (46 atoms, 32 k-points): 52 s on 16 vCPUs (AMD EPYC)."]}}